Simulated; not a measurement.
{"formula": "NiSn3F9", "space_group": "Cc", "property": "magnetic ordering temperature, exchange couplings and magnons", "method": {"name": "r²SCAN+U (U = 2.4 eV on Ni) fit to collinear orders' energies, with a classical Monte Carlo", "program": "The DFT code and UppASD 6.0.2", "known_error": "On oxides and fluorides with a U it was mostly too low, and came within a quarter of the measured ordering temperature for 7 of 9 in our first test but only 1 of 11 in a second, where it gave 0.1 to 2 times the measured one, and it was far too high for a ferromagnetic iodide."}, "notes": ["These values belong to the calculated collinear order, which may well not be the real one, and another order would have others.", "The couplings are from the energies of collinear orders, with the relaxed crystal held. 15 runs were made, in cells of up to 52 atoms. The k-meshes have 24 to 48 points.", "The Curie–Weiss temperature is much rougher than an ordering temperature, and can have the wrong sign where couplings compete.", "With the same couplings, quantum spins S would have mean-field and Curie–Weiss temperatures (S + 1)/S times as large as these classical ones.", "With a U the couplings and magnons may still be too strong. Classical spins order too low, which can hide that in the temperature.", "The values leave out spin–orbit coupling.", "The remaining notes are on the crystal's structure and ground state.", "In our tests on five chlorides and bromides, the gap in r²SCAN with a U was up to 1.5 eV too narrow. We have tested no fluoride, whose gap may be several eV too narrow.", "r²SCAN+U can choose the wrong magnetic order, or give one to a crystal that really has none."], "caution": "Some of these results are doubtful; see the notes after them.", "values": {"neel_temperature_K": null}, "structure": {"cell": {"a": 13.86, "b": 7.162, "c": 9.412, "beta": 114.5}, "sites": [["Ni", "4a", 0, 0.1902, 0], ["Sn", "4a", 0.0647, 0.4869, 0.2906], ["Sn", "4a", 0.2397, 0.0108, 0.3654], ["Sn", "4a", 0.3309, 0.4334, 0.7065], ["F", "4a", 0.0346, 0.2247, 0.8156], ["F", "4a", 0.0475, 0.4631, 0.0562], ["F", "4a", 0.1475, 0.1116, 0.1422], ["F", "4a", 0.1646, 0.289, 0.4285], ["F", "4a", 0.2057, 0.4023, 0.8123], ["F", "4a", 0.3178, 0.1433, 0.7377], ["F", "4a", 0.3515, 0.2169, 0.3724], ["F", "4a", 0.4395, 0.4375, 0.9404], ["F", "4a", 0.4754, 0.2879, 0.6931]], "relaxed_in": "r²SCAN+U (U = 2.4 eV on Ni)", "starting_structure": "a calculated one from the Alexandria database"}, "ground_state": {"method": "r²SCAN+U", "program": "dft", "energy_above_hull_meV_per_atom": 127, "magnetic_order": "antiferromagnetic"}, "notes_on_the_results": {"notes": ["The fit is too poor for any of the figures below to be given as a value. Such a misfit comes from couplings of more than two spins, from orbitals that are filled differently in different orders, or from longer couplings than could be fitted.", "They are fitted to E = −Σ J e·e over pairs of unit vectors, so a positive J favours parallel spins. There are 7 couplings, out to 9.1 Å, which take in those of longer bonds. Of the couplings, 4 are too small to tell from none, and taken as none. The fit misses the energies by 8.9 meV per spin, where those energies span 100 meV per spin. The spins are Ni 2.0 μB, by the orders' net moments.", "The chief couplings in meV, each with the first atom's number of such neighbours and how their spins lie: Ni–Ni −22.4 (2 at 5.44 Å, opposed), −22.5 (2 at 6.47 Å, opposed), +28.8 (2 at 7.16 Å, parallel).", "All of one atom's couplings add up to: Ni +147 meV. In such a sum each counts as positive where it favours this order. In the model, parallel spins lie 90 meV per spin above this order, with the structure held.", "In the model this order is stable against every small turn, so no spiral, canting or other order lies lower.", "In a classical Monte Carlo (UppASD) it orders at 267 K, against 570 K in mean field. In one direction its order has next to no stiffness, since its layers or chains are hardly coupled or since couplings cancel, and a lone layer or chain of such spins never quite orders. So the Monte Carlo's figure is only an estimate: the temperature at which the order spreads across the finite sample that was simulated, or across one of its layers. Whether and where the real crystal orders would depend on its anisotropy and on quantum fluctuations, which are left out. The Curie–Weiss temperature is −124 K for these classical spins.", "Magnons, by UppASD's linear spin-wave theory without anisotropy: their band is 205 meV wide, and long waves travel at 92 km/s in the fastest direction. The long waves' speed in the slowest direction couldn't be settled.", "The remaining notes are on the crystal's structure and ground state.", "A non-collinear magnetic order, of which none was calculated, is likely to be lower."]}, "run_times": {"this_property": ["r²SCAN+U single point, 15 runs (spin-polarised): from 29 s (26 atoms, 48 k-points) to 95 s (52 atoms, 24 k-points) on 16 vCPUs (AMD EPYC), summing to 15 min.", "UppASD, classical Heisenberg Monte Carlo temperature scan with the model's ground state and spin waves (2 spins and 6 couplings per cell, supercells of some thousands of spins): 27 s on 16 vCPUs (AMD EPYC).", "Together these used 4.1 vCPU-hours."]}}